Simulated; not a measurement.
{"formula": "ReGaSi", "space_group": "P4/nmm", "property": "Seebeck coefficient against doping and temperature", "of": {"carriers": "electrons"}, "method": {"name": "Boltzmann equation at a constant relaxation time, on r²SCAN's bands with spin–orbit coupling", "program": "The DFT code and BoltzTraP2 26.3.1", "known_error": "In our tests on 18 doped crystals with gaps under 1 eV in r²SCAN, it missed 76 measured coefficients by 24 μV/K in the median, and nine in ten by under 100. Our checks add no k-points between the lines that a note describes, so a value can occasionally be off by several times what they show, above all where many bands cross near an edge, as in a supercell."}, "notes": ["In an intermetallic compound of a transition metal, HSE06 can make the gap far too wide.", "The undoped values hang on the gap, and the coefficient above all on the assumption that electrons and holes have the same relaxation time.", "Each mass is that of one parabolic band with as many electrons and the same conductivity or Seebeck coefficient. Those are of the electrons alone, and count the undoped crystal's own among them.", "The values without an axis are for grains of all orientations side by side.", "While one sign of carrier conducts, the coefficient depends on how the relaxation time changes with energy, and not on its length. The second set of values has scattering in proportion to the density of states, which in doped crystals missed measurements by more, nearly always falling short, and sometimes had the wrong sign.", "Doping only moves the Fermi level in the static crystal's bands, which is crude at 10²¹ per cm³. Phonon drag and polarons are left out, and whether the crystal can be so doped or so heated isn't calculated.", "The remaining notes are on the crystal's structure and ground state.", "In an intermetallic compound, boride, carbide or silicide of a transition metal, the gap in r²SCAN can be too wide as well as too narrow."], "caution": "Some of these results are doubtful; see the notes after them.", "values": {"net_doping_per_cm3": [1e+18, 1e+19, 1e+20, 1e+21], "seebeck_coefficient_microvolt_per_K": {"300 K": [-514, -352, -170, -58], "600 K": [0, -234, -258, -102], "900 K": [-1, -51, -256, -138]}, "seebeck_coefficient_with_scattering_by_density_of_states_microvolt_per_K": {"300 K": [-396, -299, -121, -40], "600 K": [196, 19, -189, -72], "900 K": [149, 129, -106, -99]}, "seebeck_coefficient_by_axis_microvolt_per_K": {"a": {"300 K": [-484, -347, -165, -51], "600 K": [138, -107, -244, -93], "900 K": [122, 82, -195, -127]}, "c": {"300 K": [-553, -358, -176, -65], "600 K": [-503, -446, -274, -110], "900 K": [-434, -421, -322, -146]}}, "conductivity_over_relaxation_time_1e18_per_ohm_m_s": {"300 K": [0.053, 0.51, 5.1, 47], "600 K": [0.66, 0.79, 4.9, 46], "900 K": [2.9, 2.8, 5.4, 45]}, "conductivity_over_relaxation_time_by_axis_1e18_per_ohm_m_s": {"a": {"300 K": [0.045, 0.42, 4.1, 33], "600 K": [0.78, 0.74, 3.8, 32], "900 K": [3.3, 3.1, 4.2, 30]}, "c": {"300 K": [0.07, 0.69, 7.0, 76], "600 K": [0.43, 0.89, 7.2, 75], "900 K": [1.9, 2.3, 7.7, 74]}}, "undoped_seebeck_coefficient_microvolt_per_K": {"300 K": 131, "600 K": 32, "900 K": 5}, "undoped_seebeck_coefficient_with_scattering_by_density_of_states_microvolt_per_K": {"300 K": 379, "600 K": 208, "900 K": 151}, "undoped_seebeck_coefficient_by_axis_microvolt_per_K": {"a": {"300 K": 299, "600 K": 162, "900 K": 126}, "c": {"300 K": -720, "600 K": -510, "900 K": -436}}, "undoped_conductivity_over_relaxation_time_1e18_per_ohm_m_s": {"300 K": 0.017, "600 K": 0.67, "900 K": 2.9}, "undoped_conductivity_over_relaxation_time_by_axis_1e18_per_ohm_m_s": {"a": {"300 K": 0.022, "600 K": 0.81, "900 K": 3.4}, "c": {"300 K": 0.0085, "600 K": 0.39, "900 K": 1.9}}, "undoped_carriers_of_each_sign_per_cm3": {"300 K": 1.2e+17, "600 K": 5.4e+18, "900 K": 2.5e+19}, "fermi_level_above_the_conduction_band_bottom_eV": {"300 K": [-0.1, -0.04, 0.04, 0.2], "600 K": [-0.16, -0.12, -0.01, 0.19], "900 K": [-0.18, -0.17, -0.07, 0.17]}, "conductivity_mass_in_electron_masses": {"300 K": [0.55, 0.55, 0.55, 0.6], "600 K": [0.57, 0.57, 0.57, 0.61], "900 K": [0.59, 0.59, 0.6, 0.63]}, "seebeck_mass_in_electron_masses": {"300 K": [1.5, 1.5, 1.6, 2.0], "600 K": [1.7, 1.7, 1.7, 1.9], "900 K": [1.8, 1.8, 1.8, 1.8]}, "highest_power_factor_over_relaxation_time_1e10_W_per_m_K2_s": {"300 K": 18, "600 K": 51, "900 K": 85}, "doping_at_that_power_factor_per_cm3": {"300 K": 6e+20, "600 K": 6e+20, "900 K": 9e+20}, "seebeck_coefficient_at_that_power_factor_microvolt_per_K": {"300 K": -76, "600 K": -131, "900 K": -145}, "with_a_coefficient_of_at_least_100_microvolt_per_K": {"highest_power_factor_over_relaxation_time_1e10_W_per_m_K2_s": {"300 K": 17}, "doping_at_that_power_factor_per_cm3": {"300 K": 3e+20}, "seebeck_coefficient_at_that_power_factor_microvolt_per_K": {"300 K": -102}}, "gap_of_these_bands_eV": 0.27}, "structure": {"origin_choice": 2, "cell": {"a": 3.189, "c": 8.026}, "sites": [["Re", "2c", 0.25, 0.25, 0.2299], ["Ga", "2c", 0.25, 0.25, 0.5858], ["Si", "2c", 0.25, 0.25, 0.9151]], "relaxed_in": "r²SCAN", "starting_structure": "a calculated one from the Materials Cloud three-dimensional crystals database, as copied in the data set Massive Atomic Diversity"}, "ground_state": {"method": "r²SCAN", "program": "dft", "energy_above_hull_meV_per_atom": 0, "magnetic_order": "none"}, "notes_on_the_results": {"notes": ["The undoped crystal's own electrons and holes change the coefficient by 10 μV/K or more up to 10¹⁸ per cm³ at 300 K, up to 10¹⁹ at 600 K and up to 10²⁰ at 900 K, and the second set's often at heavier doping and lower temperature too. Those values hang on the gap, and on giving electrons and holes the same relaxation time. HSE06 gives these bands a gap of 0.63 eV.", "The bands have a gap of 0.27 eV, against a gap of 0.33 eV without spin–orbit coupling.", "Within 0.3 eV of their bottom, the conduction bands have minima at a point near k = (0.21, 0, 0) (4 valleys). Here k is in the reciprocal axes of the conventional cell. Valleys with a barrier of under 15 meV between them count as one. Where two bands cross, the interpolation can make the crossing look like a valley.", "The sums count the calculated bands' states within 1.2 eV of the band edges, with BoltzTraP2's limit on the Fermi function's argument (fd._FD_XMAX) set to 60. For the second set, our script finds the mean squared velocity at each energy in bins of 0.005 meV, on up to eight randomly shifted k-meshes.", "BoltzTraP2 interpolated the bands from 944 k-points that symmetry leaves distinct, and misses further points near the edges by about 1 meV. The crystal's lattice planes lie up to 8.0 Å apart, so each k-point near a band edge was put on a line of 12 across the zone, at right angles to those planes. As a check, the sums were repeated with lines of half as many, and with a Fourier series that is smoother from one line to the next, and on a coarser mesh of the interpolated bands, each time with other random shifts. That changes the given tables of Seebeck coefficients and conductivities by 2% or less, with a coefficient's size taken as at least 86 μV/K and at most 500.", "The highest power factor is sought among the dopings of 10¹⁷ to 10²¹ per cm³ that give the coefficient the carriers' own sign, and leave the Fermi level within 0.5 eV of the gap. At 300 K its coefficient is under 100 μV/K in size, so the carriers' own conduction of heat would leave a poor thermoelectric."]}, "run_times": {"this_property": ["r²SCAN+SOC single point with band energies, 3 runs (6 atoms, 256 k-points): from 6 s (bands at 122 k-points) to 21 s (bands at 209 k-points) on 16 vCPUs, summing to 36 s.", "r²SCAN+SOC single point with band energies (6 atoms, 256 k-points, bands at 19 k-points): 6 s on 4 vCPUs (AMD EPYC).", "r²SCAN+SOC single point with band energies, 3 runs (6 atoms, 256 k-points): from 58 s to 86 s (both of those: bands at 195 k-points) on 4 vCPUs (Intel Xeon), summing to 3.6 min.", "BoltzTraP2, band interpolation and Boltzmann transport, 4 runs (6 atoms, 6 bands): from 31 s to 81 s (both of those: 944 irreducible k-points) on 4 vCPUs (Intel Xeon), summing to 4.0 min.", "BoltzTraP2, band interpolation and search for valleys (6 atoms, 6 bands, 366 irreducible k-points): 16 s on 4 vCPUs (AMD EPYC).", "Together these used 41 vCPU-minutes."]}}